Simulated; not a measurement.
{"formula": "Y5Si4", "space_group": "Pnma", "property": "Raman spectrum", "method": {"name": "harmonic modes at Γ, from force constants by displacements in r²SCAN", "program": "The DFT code, with our own scripts for the modes and their symmetries", "known_error": "In our tests on 8 metals, half of 23 measured Raman lines were met within 2.1%, but three were 13 to 15% off."}, "notes": ["Only a few kinds of bond are examined in naming a mode's motion, so it may also stretch others.", "The lines' areas aren't calculated.", "Scattering by magnons is left out.", "The k-points can move a metal's low modes far: in our tests a denser mesh raised one by half in one metal, and made a large imaginary one real in another."], "caution": "Some of these results are doubtful; see the notes after them.", "structure": {"cell": {"a": 7.468, "b": 14.657, "c": 7.683}, "sites": [["Y", "4c", 0.1411, 0.25, 0.0099], ["Y", "8d", 0.0333, 0.598, 0.6835], ["Y", "8d", 0.1862, 0.622, 0.1788], ["Si", "4c", 0.0173, 0.25, 0.6012], ["Si", "4c", 0.2561, 0.25, 0.375], ["Si", "8d", 0.1406, 0.0416, 0.9743]], "relaxed_in": "r²SCAN", "starting_structure": "a calculated one from the Materials Project"}, "values": {"lines_allowed_by_symmetry": 54, "strongest_line_cm-1": null, "strongest_line_percent_of_area": null, "strongest_line_efficiency_1e-9_per_cm_per_sr": null, "total_efficiency_1e-9_per_cm_per_sr": null, "lines": [{"frequency_cm-1": 56, "symmetry": "Ag", "kinetic_energy_and_motion": "Y 85%, Si 15%"}, {"frequency_cm-1": 63, "symmetry": "B2g", "kinetic_energy_and_motion": "Y 85%"}, {"frequency_cm-1": 88, "symmetry": "B1g", "kinetic_energy_and_motion": "Y 97%"}, {"frequency_cm-1": 97, "symmetry": "B3g", "kinetic_energy_and_motion": "Y 94%"}, {"frequency_cm-1": 99, "symmetry": "Ag", "kinetic_energy_and_motion": "Y 95%"}, {"frequency_cm-1": 104, "symmetry": "B2g", "kinetic_energy_and_motion": "Y 96%"}, {"frequency_cm-1": 113, "symmetry": "Ag", "kinetic_energy_and_motion": "Y 96%"}, {"frequency_cm-1": 113, "symmetry": "B3g", "kinetic_energy_and_motion": "Y 91%"}, {"frequency_cm-1": 114, "symmetry": "B1g", "kinetic_energy_and_motion": "Y 92%"}, {"frequency_cm-1": 116, "symmetry": "B2g", "kinetic_energy_and_motion": "Y 94%"}, {"frequency_cm-1": 118, "symmetry": "Ag", "kinetic_energy_and_motion": "Y 97%"}, {"frequency_cm-1": 122, "symmetry": "B3g", "kinetic_energy_and_motion": "Y 99%"}, {"frequency_cm-1": 124, "symmetry": "B1g", "kinetic_energy_and_motion": "Y 97%"}, {"frequency_cm-1": 128, "symmetry": "B2g", "kinetic_energy_and_motion": "Y 98%"}, {"frequency_cm-1": 129, "symmetry": "B1g", "kinetic_energy_and_motion": "Y 95%"}, {"frequency_cm-1": 130, "symmetry": "B3g", "kinetic_energy_and_motion": "Y 99%"}, {"frequency_cm-1": 135, "symmetry": "Ag", "kinetic_energy_and_motion": "Y 91%"}, {"frequency_cm-1": 135, "symmetry": "B3g", "kinetic_energy_and_motion": "Y 90%"}, {"frequency_cm-1": 136, "symmetry": "B1g", "kinetic_energy_and_motion": "Y 94%"}, {"frequency_cm-1": 143, "symmetry": "B2g", "kinetic_energy_and_motion": "Y 96%"}, {"frequency_cm-1": 144, "symmetry": "Ag", "kinetic_energy_and_motion": "Y 97%"}, {"frequency_cm-1": 145, "symmetry": "B1g", "kinetic_energy_and_motion": "Y 92%"}, {"frequency_cm-1": 146, "symmetry": "B2g", "kinetic_energy_and_motion": "Y 85%, Si 15%"}, {"frequency_cm-1": 146, "symmetry": "B3g", "kinetic_energy_and_motion": "Y 93%"}, {"frequency_cm-1": 153, "symmetry": "Ag", "kinetic_energy_and_motion": "Y 86%"}, {"frequency_cm-1": 158, "symmetry": "B2g", "kinetic_energy_and_motion": "Y 93%"}, {"frequency_cm-1": 158, "symmetry": "B1g", "kinetic_energy_and_motion": "Y 94%"}, {"frequency_cm-1": 171, "symmetry": "Ag", "kinetic_energy_and_motion": "Y 86%"}, {"frequency_cm-1": 178, "symmetry": "B2g", "kinetic_energy_and_motion": "Y 89%"}, {"frequency_cm-1": 182, "symmetry": "B3g", "kinetic_energy_and_motion": "Y 98%"}, {"frequency_cm-1": 203, "symmetry": "B2g", "kinetic_energy_and_motion": "Si 86%; stretches Y–Si"}, {"frequency_cm-1": 206, "symmetry": "B1g", "kinetic_energy_and_motion": "Si 92%; turns Si₂ groups"}, {"frequency_cm-1": 208, "symmetry": "Ag", "kinetic_energy_and_motion": "Si 91%; turns Si₂ groups"}, {"frequency_cm-1": 212, "symmetry": "B3g", "kinetic_energy_and_motion": "Si 90%; turns Si₂ groups"}, {"frequency_cm-1": 217, "symmetry": "Ag", "kinetic_energy_and_motion": "Si 79%, Y 21%; stretches Y–Si"}, {"frequency_cm-1": 218, "symmetry": "B2g", "kinetic_energy_and_motion": "Si 88%; turns Si₂ groups"}, {"frequency_cm-1": 227, "symmetry": "B3g", "kinetic_energy_and_motion": "Si 91%; stretches Y–Si"}, {"frequency_cm-1": 234, "symmetry": "B1g", "kinetic_energy_and_motion": "Si 90%; turns Si₂ groups"}, {"frequency_cm-1": 240, "symmetry": "B3g", "kinetic_energy_and_motion": "Si 92%; turns Si₂ groups"}, {"frequency_cm-1": 244, "symmetry": "B1g", "kinetic_energy_and_motion": "Si 87%; stretches Y–Si"}, {"frequency_cm-1": 246, "symmetry": "Ag", "kinetic_energy_and_motion": "Si 84%, Y 16%; stretches Y–Si"}, {"frequency_cm-1": 255, "symmetry": "B2g", "kinetic_energy_and_motion": "Si 86%; stretches Y–Si"}, {"frequency_cm-1": 267, "symmetry": "B2g", "kinetic_energy_and_motion": "Si 92%; stretches Y–Si"}, {"frequency_cm-1": 268, "symmetry": "Ag", "kinetic_energy_and_motion": "Si 96%; turns Si₂ groups"}, {"frequency_cm-1": 272, "symmetry": "B1g", "kinetic_energy_and_motion": "Si 96%; turns Si₂ groups"}, {"frequency_cm-1": 275, "symmetry": "B2g", "kinetic_energy_and_motion": "Si 94%; turns Si₂ groups"}, {"frequency_cm-1": 275, "symmetry": "Ag", "kinetic_energy_and_motion": "Si 93%; turns Si₂ groups"}, {"frequency_cm-1": 279, "symmetry": "B3g", "kinetic_energy_and_motion": "Si 93%; turns Si₂ groups"}, {"frequency_cm-1": 297, "symmetry": "Ag", "kinetic_energy_and_motion": "Si 92%; stretches Si–Si"}, {"frequency_cm-1": 304, "symmetry": "B2g", "kinetic_energy_and_motion": "Si 94%; stretches Si–Si"}, {"frequency_cm-1": 343, "symmetry": "B1g", "kinetic_energy_and_motion": "Si 96%; stretches Si–Si"}, {"frequency_cm-1": 344, "symmetry": "Ag", "kinetic_energy_and_motion": "Si 96%; stretches Si–Si"}, {"frequency_cm-1": 349, "symmetry": "B3g", "kinetic_energy_and_motion": "Si 97%; stretches Si–Si"}, {"frequency_cm-1": 351, "symmetry": "B2g", "kinetic_energy_and_motion": "Si 98%; stretches Si–Si"}], "optical_modes_by_where_symmetry_allows_them": {"Raman": "15Ag + 12B1g + 15B2g + 12B3g", "infrared": "14B1u + 11B2u + 14B3u", "neither Raman nor infrared": "12Au"}}, "ground_state": {"method": "r²SCAN", "program": "dft", "energy_above_hull_meV_per_atom": 12, "magnetic_order": "ferromagnetic", "kind_of_order_is_decided_in_this_method": false}, "notes_on_the_results": {"notes": ["In r²SCAN the crystal has no gap, so any laser would be in resonance.", "A separate calculation of its harmonic spectrum, by frozen waves, found no imaginary mode at its own wavevectors.", "The remaining notes are on the crystal's structure and ground state.", "The magnetic order is undecided, since the lowest states are too close to rank with confidence. DFT often gives a metal weak moments that the real one lacks, so this one's may not be real."]}, "run_times": {"this_property": ["r²SCAN finite-difference Γ-point phonons with their ground state (36 atoms, 120 k-points, spin-polarised): 2.2 h on 16 vCPUs (AMD EPYC)."]}}